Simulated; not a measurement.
{"formula": "BaGa4Se7", "space_group": "Pc", "property": "relaxed structure and ground state", "method": {"name": "AM05", "program": "VASP 6.6.1", "in_general": "The crystal is relaxed with density functional theory in VASP, a plane-wave PAW code, using AM05, a GGA functional, with spin. DFT starts from a learned potential's guess (PET-MAD or PET-OMat) where that lies near the starting structure, and from the starting structure too where the guess goes far. A few collinear magnetic orders are tried wherever a moment survives, and the relaxation keeps the starting symmetry unless such an order lowers it. All this is at 0 K, for perfectly ordered crystals, without zero-point energy, spin–orbit coupling, a Hubbard U or long-range dispersion forces. VASP gives the energies, forces and stresses, and our own optimiser moves the atoms and the cell, with the stress corrected for the finite cutoff."}, "structure": {"cell": {"a": 7.652, "b": 6.573, "c": 14.826, "beta": 120.92}, "sites": [["Ba", "2a", 0, 0.1462, 0], ["Ga", "2a", 0.0765, 0.3526, 0.323], ["Ga", "2a", 0.3321, 0.1268, 0.8262], ["Ga", "2a", 0.5557, 0.3442, 0.3051], ["Ga", "2a", 0.57, 0.4777, 0.0463], ["Se", "2a", 0.2402, 0.4121, 0.5069], ["Se", "2a", 0.2368, 0.4687, 0.7399], ["Se", "2a", 0.459, 0.0201, 0.2225], ["Se", "2a", 0.5753, 0.1238, 0.0105], ["Se", "2a", 0.7477, 0.4666, 0.7404], ["Se", "2a", 0.7839, 0.361, 0.4907], ["Se", "2a", 1.0017, -0.0031, 0.7775]], "relaxed_in": "AM05", "starting_structure": "a measured one from the Crystallography Open Database", "before_relaxation": {"space_group": "Pc", "cell": {"a": 7.625, "b": 6.511, "c": 14.702, "beta": 121.24}, "sites": [["Ba", "2a", 0, 0.1465, 0], ["Ga", "2a", 0.0712, 0.3417, 0.3184], ["Ga", "2a", 0.3265, 0.1368, 0.8212], ["Ga", "2a", 0.5567, 0.3341, 0.3055], ["Ga", "2a", 0.5639, 0.4928, 0.0464], ["Se", "2a", 0.2354, 0.3901, 0.5042], ["Se", "2a", 0.2345, 0.4822, 0.7367], ["Se", "2a", 0.4666, 0.008, 0.2231], ["Se", "2a", 0.558, 0.1367, 0.0075], ["Se", "2a", 0.747, 0.4693, 0.7423], ["Se", "2a", 0.7815, 0.3494, 0.4932], ["Se", "2a", 0.9936, 0.0052, 0.7657]]}}, "values": {"volume_Å3_per_atom": 26.65, "density_g_per_cm3": 5.03, "formation_energy_eV_per_atom": -0.865, "band_gap_eV": 1.61, "least_direct_gap_eV": 1.61, "magnetic_order": "none"}, "measured": ["Measured at 93 K: a = 7.625 Å, b = 6.511 Å, c = 14.702 Å and β = 121.24° (Yao et al., Inorganic Chemistry, 2010; COD 4316718). The relaxed volume is 2.5% larger. In the measured cell, the relaxed fractional coordinates put every atom within 0.15 Å of its measured place."], "notes_on_the_results": {"notes": ["Relaxed BaGa₄Se₇: space group Pc, 24 atoms in the primitive cell, 26.65 Å³ per atom, 5.03 g/cm³", "Neighbours: Ba has 12 Se at 3.34 to 4.33 Å [distorted BaSe₁₂ anticuboctahedron; 1 more Se at 5.06 Å]. Ga1, Ga2, Ga3 and Ga4 have 4 Se at 2.38 to 2.50 Å [GaSe₄ tetrahedron, angles 97 to 127°]. Se1, Se3 and Se7 have 2 Ga at 2.38 to 2.40 Å (99 to 101° apart) and 2 Ba (1 at 3.41 to 3.46 and 1 at 4.08 to 4.21 Å). Se2 and Se5 have 3 Ga at 2.44 to 2.50 Å and 1 Ba at 3.92 to 3.96 Å. Se4 has 2 Ga at 2.39 Å (99° apart) and 1 Ba at 3.34 Å. Se6 has 2 Ga at 2.39 and 2.42 Å (101° apart) and 2 Ba at 3.61 and 3.69 Å. The shortest Ga–Ga distance is 3.63 Å.", "Formation energy: −0.865 eV per atom, from bcc Ba (space group Im-3m), α-Ga (space group Cmce) and trigonal Se (space group P3_121).", "Magnetism: no moments survive from a start with parallel spins.", "Band gap (AM05): 1.61 eV, direct, at Γ."]}, "run_times": {"this_calculation": ["The learned potential PET-MAD, first guess at the structure, which DFT may not use (24 atoms): 13 s on 4 vCPUs (AMD EPYC).", "VASP, AM05 single point, 2 runs (24 atoms): 97 s (36 k-points) and 1.9 min (8 k-points, spin-polarised, light settings) on 32 vCPUs.", "The learned potential PET-OMat, finite-difference Hessian to precondition DFT's relaxation (24 atoms): 15 s on 4 vCPUs (AMD EPYC).", "VASP, AM05 relaxation (24 atoms, 8 k-points, 4 steps): 3.5 min on 32 vCPUs (Intel Xeon).", "VASP, AM05 single point with band energies (24 atoms, 18 k-points, bands at 71 k-points): 5.2 min on 32 vCPUs (Intel Xeon).", "Together these used 6.6 vCPU-hours."]}}